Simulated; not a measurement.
{"formula": "NiFe2Se4", "space_group": "Cm", "property": "electric field gradients and quadrupole couplings", "method": {"name": "r²SCAN", "program": "our DFT code", "known_error": "In our tests on 74 crystals, none a known magnet or with a U, 83 quadrupole couplings lay typically 10% from the measured ones, but small ones can be far off, and in four salts with nearly degenerate d orbitals Fe's Mössbauer splittings were mostly 1.6 to 3 times too large."}, "notes": ["The gradients are for atoms at rest. Vzz is the tensor's principal value of largest size. A coupling is the size of eQVzz/h, for the isotope's tabulated quadrupole moment Q (Stone, IAEA, INDC(NDS)-0833, 2021). A site's number counts its element's sites in the structure's order.", "The gradient at Ni is less sure than the known error says. In our repeats of gradients over 0.3 × 10²¹ V/m² that passed our other checks, our DFT code's and VASP's sizes differed by over a quarter at 17 of 48 sites of Ni and 12 of 44 of Ir, against 4% of all others.", "The gradients are those of the magnetic state, whose order, uneven filling of the orbitals or slight distortion can give a site a gradient or an asymmetry that the structure's symmetry forbids. Where it makes a site's atoms differ, the largest is given. An NQR line leaves out the hyperfine field of that order, which would split it.", "The remaining notes are on the crystal's structure and ground state.", "Without a U, r²SCAN can turn an insulating sulfide or selenide with moments into a metal, as r²SCAN did GaV₄S₈ in our tests, though most such metals had no gap in HSE06 either.", "r²SCAN can give a metal moments that are too large, or that the real one lacks, and can choose the wrong order."], "caution": "Some of these results are doubtful; see the notes after them.", "structure": {"cell": {"a": 12.952, "b": 3.602, "c": 6.238, "beta": 117.1}, "sites": [["Ni", "2a", 0, 0, 0], ["Fe", "2a", 0.2603, 0, 0.2873], ["Fe", "2a", 0.5217, 0, 0.5807], ["Se", "2a", 0.1474, 0, 0.8402], ["Se", "2a", 0.3771, 0, 0.7337], ["Se", "2a", 0.6221, 0, 0.3005], ["Se", "2a", 0.8958, 0, 0.2561]], "relaxed_in": "r²SCAN", "starting_structure": "a calculated one from the Alexandria database"}, "values": {"sites": {"Ni": {"Vzz_1e21_V_per_m2": 0.87, "asymmetry": 0.29, "Vzz_axis": "at 56° to its shortest bond (to Se)", "isotope": "61Ni", "quadrupole_coupling_size_MHz": 3.41, "highest_NQR_line_MHz": 1.73}, "Fe1": {"Vzz_1e21_V_per_m2": -2.34, "asymmetry": 0.29}, "Fe2": {"Vzz_1e21_V_per_m2": -2.95, "asymmetry": 0.48}, "Se1": {"Vzz_1e21_V_per_m2": 5.56, "asymmetry": 0.91}, "Se2": {"Vzz_1e21_V_per_m2": 4.85, "asymmetry": 0.0}, "Se3": {"Vzz_1e21_V_per_m2": 7.32, "asymmetry": 0.87}, "Se4": {"Vzz_1e21_V_per_m2": -8.88, "asymmetry": 0.44}}}, "ground_state": {"method": "r²SCAN", "program": "our DFT code", "energy_above_hull_meV_per_atom": 84, "magnetic_order": "ferrimagnetic"}, "notes_on_the_results": {"notes": ["By Löwdin's projections, Ni's d orbitals hold 8.63 electrons, and dxy + dx²−y² − (dxz + dyz)/2 − dz² is +0.02, with z along the axis of Vzz. These counts move charge from anions to cations, so they compare only between sites with like neighbours, and to about 0.03 electron. A positive imbalance makes Vzz more positive, but uneven p orbitals, which aren't counted, often outweigh it.", "At Fe1, Fe2, Se1, Se2, Se3 and Se4, a coarser mesh of k-points may change the gradient by up to a quarter, or by 0.04 × 10²¹ V/m² where it is small.", "Where the asymmetry is near 1, Vzz's sign and axis say little."]}, "run_times": {"this_property": ["Our DFT code, r²SCAN single point with electric field gradients, 2 runs (7 atoms, spin-polarised): 5.0 min (1,500 k-points) and 12 min (3,136 k-points) on 16 vCPUs (Intel Xeon).", "Our DFT code, r²SCAN single point (7 atoms, 768 k-points, spin-polarised): 3.6 min on 16 vCPUs (Intel Xeon).", "Together these used 5.5 vCPU-hours."]}}